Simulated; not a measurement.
{"material": "Hf0.5Zr0.5O2 with C on 12.5% of the cation sites, stress-free", "series": ["Hf0.5Zr0.5O2 with 4 X on cation sites, in a cell of 32 formula units, stress-free: the element X changes", "Hf0.5Zr0.5O2 with n C on cation sites, in a cell of 32 formula units, stress-free: the number n changes", "Fluorite oxides with 4 C on cation sites, in a cell of 32 formula units, stress-free: the host changes"], "method": "Plane-wave PAW DFT in our DFT code, with static nuclei, in a neutral periodic cell of 32 formula units, Hf14Zr14C4O64. Structures were searched with the learned potential PET-MAD, which also proposed the steps, and relaxed on r²SCAN+rVV10's forces at the k-point (¼, ¼, ¼). Values in r²SCAN, PBEsol and LDA are each relaxed again in that functional, on its own lattice, and HSE06's are single points on the r²SCAN+rVV10 structures. Energies, gaps and charges are taken on four k-points that include Γ, after a search for lower electronic states, which also tries spin in the main method, and in the others if the gap is narrow. A gap is between the last filled and the first empty level there, a defect's included. The smooth cutoff is centred at 570 eV, or 510 eV in HSE06. The cell's edges are free and its angles held, but for the monoclinic phase's own. The polar phase's long axis is a, its polar and spacer layers alternate along b, and its polar axis is c. Space groups are those of the pure oxides. Each phase was tested for a plateau by relaxing its atoms further, towards 0.001 eV/Å, and then its cell if they moved, and any fall of over 0.5 meV per formula unit was kept. The cations are in one fixed quasi-random arrangement. Coordinations are Hoppe's effective ones, with their weighted bond lengths. The search for the tetragonal phase leans against forms in which Hf and Zr lose their eighth bond, and of two searches for a sevenfold phase, one that keeps it whole is preferred to one that half collapses. Two cells' levels are lined up by the mean electrostatic potential at their O atoms. There is no vibrational, surface or interface energy.", "known_errors": ["The checks against measurements give mean differences, for r²SCAN+rVV10 unless another method is named. Our marks were set beforehand. A value's is in brackets, and changes between compositions or stresses have to be within 50% of their size, with 80% going the right way.", "The polar phase's lattice constants, against measured ones of HfO2 with Ce, Y or Zr and of ZrO2: 0.6% off on 16 values (mark 1%). This met our marks.", "The HSE06 gap, against a film of Hf0.5Zr0.5O2: 6% too high on 1 value (mark 10%). This met our marks.", "The tetragonal phase's energy over the monoclinic's at 0 K, against the heats of that change in hot HfO2 and ZrO2: 28% too high on 2 values (mark 30%); the change is 98% off. This missed our marks.", "Whether the dopants with which one lab found a high remanent polarisation (Y, La, Sr, Ba, Nd, Sm and Er) favour polar over monoclinic HfO2, at 6.25%, more than those with a low one (Al, Ga, In, Mg, Co and Ni): 42 of 42 pairs go the right way. This met our marks. The order within either group wasn't tested.", "Which way HfO2's phases move with more Y, Sr, Ba, Mg or Ce, against experiment: 5 of 6 go the right way. This met our marks. The wrong one is Mg's.", "Other dopants weren't checked, nor the effects of vacancies or strain.", "VASP's r²SCAN+rVV10 differs by 6% on 23 energies (of 36 meV per formula unit on average).", "In undoped crystals, on 33 energies (of 47 meV per formula unit on average), the differences from the RPA are 6% for r²SCAN+rVV10, 33% for r²SCAN, 13% for PBEsol, 35% for LDA and 50% for HSE06.", "A doped cell's stress-free phases are searched twice, the second time harder. So a lower form may remain.", "Another quasi-random arrangement of the dopants changed 84 energies between phases by 24% on average, and 28 meV per formula unit at most."], "doubts": ["Some of these results are doubtful; see the notes after them."], "energy_over_the_polar_phase_meV_per_formula_unit": {"monoclinic (P2₁/c)": {"r²SCAN+rVV10": -26.7, "r²SCAN": -44.3, "PBEsol": -46.0, "HSE06": -61.3, "methods_agree_on_the_sign": "yes among these, but the polar phase isn't kept in LDA"}, "antipolar orthorhombic (Pbca)": {"r²SCAN+rVV10": -16.0, "r²SCAN": -14.5, "PBEsol": -14.3, "HSE06": -14.1, "methods_agree_on_the_sign": "yes among these, but the polar phase isn't kept in LDA"}}, "lowest_of_these": {"r²SCAN+rVV10": "monoclinic", "r²SCAN": "monoclinic", "PBEsol": "monoclinic", "HSE06": "monoclinic", "note": "In r²SCAN+rVV10 a cell that isn't counted as its phase lies lower still: the tetragonal start's end."}, "r²SCAN+rVV10_over_the_polar_phase_in_two_other_quasi_random_arrangements_searched_once_meV_per_formula_unit": ["no polar phase was found", "no polar phase was found"], "changes": {"from": "Hf0.5Zr0.5O2, stress-free", "the monoclinic (P2₁/c) phase's energy over the polar phase's, in meV per formula unit": {"r²SCAN+rVV10": 12.2, "r²SCAN": 11.4, "PBEsol": 10.4, "HSE06": 4.3, "methods_agree_on_the_sign": "yes among these, but the polar phase isn't kept in LDA"}, "the antipolar orthorhombic (Pbca) phase's energy over the polar phase's, in meV per formula unit": {"r²SCAN+rVV10": 0.8, "r²SCAN": -1.5, "PBEsol": -0.3, "HSE06": -3.6, "methods_agree_on_the_sign": "too close to tell among these, but the polar phase isn't kept in LDA"}, "the polar phase's gap, in eV": {"r²SCAN+rVV10": -0.8, "r²SCAN": -0.75, "PBEsol": -0.73, "HSE06": -0.85, "methods_agree_on_the_sign": "yes among these, but the polar phase isn't kept in LDA"}, "the polar phase's last filled and first empty levels, in eV": {"HSE06": [0.62, -0.23]}}, "phases": {"polar orthorhombic (Pca2₁)": {"search": "PET-MAD relaxed 51 starts, of which 29 kept this phase, and r²SCAN+rVV10 refined 2.", "r²SCAN+rVV10": {"a_b_c_A": [5.266, 5.03, 5.08], "volume_per_cation_site_A3": 33.64, "by_element": {"C": {"coordination": 3.0, "bond_A": 1.286, "bader_charge_e": 2.38}, "Hf": {"coordination": 6.3, "bond_A": 2.117, "bader_charge_e": 2.72}, "Zr": {"coordination": 6.2, "bond_A": 2.128, "bader_charge_e": 2.67}, "O": {"coordination": 2.8, "bond_A": 1.957, "bader_charge_e": -1.33}}, "mean_anion_shifts_from_fluorite_A": {"tetragonal_along_a": 0.334, "polar_along_c": 0.278, "antipolar_along_c": 0.306}, "rms_shift_from_the_pure_phase_A": 0.35}, "r²SCAN": {"a_b_c_A": [5.285, 5.046, 5.096]}, "PBEsol": {"a_b_c_A": [5.261, 5.03, 5.077]}, "gap_eV": {"r²SCAN+rVV10": 3.78, "r²SCAN": 3.83, "PBEsol": 3.3, "HSE06": 4.87}}, "monoclinic (P2₁/c)": {"search": "PET-MAD relaxed 51 starts, of which 50 kept this phase, and r²SCAN+rVV10 refined 2.", "r²SCAN+rVV10": {"a_b_c_A": [5.327, 5.182, 5.128], "angles_deg": [90.0, 90.0, 98.8], "volume_per_cation_site_A3": 34.98, "by_element": {"C": {"coordination": 3.0, "bond_A": 1.285, "bader_charge_e": 2.39}, "Hf": {"coordination": 6.4, "bond_A": 2.119, "bader_charge_e": 2.71}, "Zr": {"coordination": 6.4, "bond_A": 2.127, "bader_charge_e": 2.67}, "O": {"coordination": 2.8, "bond_A": 1.958, "bader_charge_e": -1.33}}}, "r²SCAN": {"a_b_c_A": [5.343, 5.203, 5.141], "angles_deg": [90.0, 90.0, 98.8]}, "PBEsol": {"a_b_c_A": [5.322, 5.186, 5.128], "angles_deg": [90.0, 90.0, 99.1]}, "LDA": {"a_b_c_A": [5.275, 5.137, 5.084], "angles_deg": [90.0, 90.0, 99.1]}, "gap_eV": {"r²SCAN+rVV10": 3.2, "r²SCAN": 3.27, "PBEsol": 2.77, "LDA": 2.65, "HSE06": 4.26}, "last_filled_and_first_empty_levels'_shifts_from_the_polar_phase_eV": {"HSE06": [0.72, 0.11]}}, "antipolar orthorhombic (Pbca)": {"search": "PET-MAD relaxed 67 starts, of which 49 kept this phase, and r²SCAN+rVV10 refined 3.", "r²SCAN+rVV10": {"a_b_c_A": [5.242, 5.019, 5.099], "volume_per_cation_site_A3": 33.54, "by_element": {"C": {"coordination": 3.0, "bond_A": 1.286, "bader_charge_e": 2.37}, "Hf": {"coordination": 6.4, "bond_A": 2.119, "bader_charge_e": 2.72}, "Zr": {"coordination": 6.3, "bond_A": 2.129, "bader_charge_e": 2.67}, "O": {"coordination": 2.8, "bond_A": 1.959, "bader_charge_e": -1.33}}}, "r²SCAN": {"a_b_c_A": [5.257, 5.037, 5.115]}, "PBEsol": {"a_b_c_A": [5.24, 5.018, 5.094]}, "LDA": {"a_b_c_A": [5.192, 4.975, 5.047]}, "gap_eV": {"r²SCAN+rVV10": 3.68, "r²SCAN": 3.7, "PBEsol": 3.19, "LDA": 3.14, "HSE06": 4.78}, "last_filled_and_first_empty_levels'_shifts_from_the_polar_phase_eV": {"HSE06": [-0.02, -0.1]}}, "tetragonal (P4₂/nmc)": {"search": "PET-MAD relaxed 27 starts, of which 0 kept this phase, and r²SCAN+rVV10 refined 2.", "not_found": "In r²SCAN+rVV10 it distorted past our own limits for counting it as that phase. It ended 0.49 Å rms from the pure tetragonal phase, with 16 atoms over 0.7 Å from its sites, and 17% of the way to the polar phase. That end lies at -47.3 meV per formula unit from the polar phase."}, "non-polar orthorhombic (Pbcn)": {"search": "PET-MAD relaxed 27 starts, of which 0 kept this phase, and r²SCAN+rVV10 refined 2.", "not_found": "In r²SCAN+rVV10 it relaxed to a structure nearer to the tetragonal phase. It ended 0.45 Å rms from the pure tetragonal phase, with 9 atoms over 0.7 Å from its sites, and 22% of the way to the Pbcn phase. That end lies at -20.2 meV per formula unit from the polar phase."}}, "r²SCAN+rVV10_structure_of_the_polar_phase": {"cell_A": [[10.532, 0.0, 0.0], [0.0, 10.061, 0.0], [0.0, 0.0, 10.161]], "fractional_positions": {"C": "0.0502 0.8994 0.0174; 0.3414 0.5182 0.2319; 0.5500 0.3881 0.5130; 0.4315 0.8639 0.7676", "Hf": "0.0149 0.0074 0.4938; 0.9695 0.2540 0.7545; 0.0111 0.5059 0.4984; 0.9761 0.7302 0.2558; 0.2571 0.2486 0.5093; 0.2569 0.7142 0.4809; 0.4964 0.2491 0.2511; 0.4712 0.2367 0.7628; 0.5194 0.5125 0.9794; 0.4893 0.7531 0.2551; 0.7282 0.0119 0.7630; 0.7602 0.2470 0.0010; 0.7731 0.2280 0.5055; 0.7584 0.7439 0.9995", "Zr": "0.9799 0.2459 0.2408; 0.0183 0.5147 0.0002; 0.9850 0.7455 0.7391; 0.2363 0.0205 0.2491; 0.2091 0.0365 0.7555; 0.2465 0.2523 0.9969; 0.2362 0.5210 0.7343; 0.2616 0.7254 0.9962; 0.5060 0.0157 0.0155; 0.5071 0.0109 0.4958; 0.7436 0.0138 0.2441; 0.7241 0.5227 0.2438; 0.7392 0.5257 0.7458; 0.7522 0.7371 0.5031", "O": "0.1433 0.1562 0.1378; 0.1152 0.1467 0.3766; 0.1192 0.1571 0.6206; 0.1155 0.1700 0.8691; 0.0501 0.4068 0.1635; 0.1788 0.4142 0.4716; 0.0533 0.4254 0.6937; 0.1811 0.4255 0.9345; 0.1156 0.6686 0.1122; 0.1040 0.6402 0.3735; 0.1209 0.6612 0.6157; 0.1235 0.6598 0.8627; 0.0550 0.9117 0.1439; 0.1735 0.9047 0.4079; 0.0705 0.9182 0.6758; 0.1563 0.9159 0.9511; 0.3834 0.1379 0.1306; 0.3681 0.1225 0.3750; 0.3721 0.1030 0.6300; 0.3537 0.1017 0.8842; 0.3183 0.3969 0.2233; 0.4510 0.3493 0.4502; 0.3079 0.3313 0.6952; 0.4227 0.3393 0.9331; 0.3754 0.5884 0.1265; 0.3506 0.5895 0.3357; 0.3515 0.6028 0.6031; 0.3674 0.6002 0.8817; 0.3314 0.8563 0.1472; 0.4161 0.8398 0.4230; 0.3222 0.8520 0.7126; 0.4334 0.8511 0.8955; 0.6254 0.1520 0.1268; 0.6183 0.1521 0.3768; 0.6231 0.1331 0.6315; 0.5970 0.1352 0.8822; 0.5612 0.4168 0.1691; 0.6538 0.4054 0.4459; 0.5536 0.3923 0.6384; 0.6585 0.3928 0.8969; 0.6160 0.6554 0.1156; 0.6214 0.6627 0.3619; 0.6463 0.6339 0.6219; 0.6331 0.6413 0.8793; 0.5634 0.9236 0.1945; 0.6713 0.9174 0.4515; 0.5295 0.8996 0.7032; 0.6823 0.9184 0.9470; 0.8696 0.1174 0.1259; 0.8687 0.0993 0.3768; 0.8789 0.1040 0.6240; 0.8431 0.1284 0.8640; 0.8008 0.3489 0.1820; 0.9203 0.3400 0.4262; 0.8092 0.3453 0.6669; 0.9134 0.3576 0.9248; 0.8681 0.6076 0.1228; 0.8603 0.6000 0.3731; 0.8858 0.6138 0.6206; 0.8743 0.6285 0.8735; 0.8081 0.8365 0.1882; 0.9277 0.8418 0.4282; 0.8119 0.8462 0.6980; 0.9526 0.8605 0.9548"}}, "notes_on_the_results": {"doubts": ["In LDA, the polar phase distorted past our own limits for counting it as that phase, or changed its variant. It ended 0.37 Å rms from the pure polar phase, with 6 atoms over 0.7 Å from its sites, and 12% of the way to the monoclinic phase."]}, "run_times": ["one phase's search with PET-MAD, and its r²SCAN+rVV10 relaxations in our DFT code, 20 runs (96 atoms): 175 to 1,447 s each on 8 vCPUs (AMD EPYC, Intel Xeon).", "tighter r²SCAN+rVV10 relaxations of the phases in our DFT code, 6 runs (96 atoms): 56 to 262 s each on 8 vCPUs (AMD EPYC, Intel Xeon).", "r²SCAN+rVV10 single points in our DFT code, with a search for lower electronic states and Bader charges (96 atoms): 573 s on 16 vCPUs (Intel Xeon 6975P-C).", "the phases, bands and saddle relaxed again in r²SCAN, in our DFT code, with steps from PET-MAD (96 atoms): 124 s on 8 vCPUs (AMD EPYC).", "tighter r²SCAN relaxations of the phases in our DFT code (96 atoms): 151 s on 8 vCPUs (AMD EPYC).", "r²SCAN single points in our DFT code, with a search for lower electronic states (96 atoms): 198 s on 16 vCPUs (AMD EPYC 9R45).", "the phases, bands and saddle relaxed again in PBEsol, in our DFT code, with steps from PET-MAD (96 atoms): 709 s on 8 vCPUs (Intel Xeon).", "tighter PBEsol relaxations of the phases in our DFT code (96 atoms): 128 s on 8 vCPUs (AMD EPYC).", "PBEsol single points in our DFT code, with a search for lower electronic states (96 atoms): 58 s on 16 vCPUs (AMD EPYC 9755).", "the phases, bands and saddle relaxed again in LDA, in our DFT code, with steps from PET-MAD (96 atoms): 578 s on 8 vCPUs (Intel Xeon).", "tighter LDA relaxations of the phases in our DFT code (96 atoms): 135 s on 8 vCPUs (Intel Xeon).", "LDA single points in our DFT code, with a search for lower electronic states (96 atoms): 51 s on 16 vCPUs (Intel Xeon Platinum 8488C).", "HSE06 single points in our DFT code, with a search for lower electronic states (96 atoms): 29 s on one H100."]}